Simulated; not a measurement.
{"formula": "Li3SmBi2", "space_group": "P-3m1", "property": "relaxed structure and formation energy", "method": {"name": "r²SCAN", "program": "our DFT code", "known_error": "On compounds of trivalent lanthanides with 4f in the core in our tests, it missed measured volumes by 1.5% and five formation enthalpies by 0.1 eV per atom on average. Its competing phases and elements may have used one too. Put on one zero, their energies agreed within 0.13 meV per atom in nine of ten, but about one magnetic run in fifty ended in another state."}, "notes": ["A learned potential took the relaxation's first steps, and DFT finished it. No distortion of lower symmetry was looked for, except any that an order of spins or orbitals brings, so the crystal may be unstable against one.", "The values with spin–orbit coupling rest on a further run, with no atom moved. All the others leave it out. In our tests on four compounds of Pb, formation energies lay 0.12 eV per atom below measured enthalpies on average without the coupling, and 0.03 below with it. The coupling's change in the states at the Fermi level is from a coarse mesh of k-points, which in our tests left it up to 0.06 per eV per atom off.", "The hull is built from a list of measured and predicted phases of these elements, in the same method. Most of those were relaxed by a learned potential and then loosely by DFT, which in a few left the potential's cell as it was.", "A label such as Li1 counts that element's sites, in the structure's order.", "The formation energy is relative to bcc Li, rhombohedral Sm and rhombohedral Bi.", "Our list of phases has no other structure of this formula, so none was compared.", "Sm is calculated as trivalent, with its 4f electrons held in the core, so their moment and levels are left out. Its PAW file is pslibrary's, regenerated with an added f projector that was set by agreement with VASP.", "Holding 4f in the core leaves false steps in formation energy from one lanthanide to the next. The energy above the hull mostly cancels these steps. A frozen 4f shell overstates the lanthanides' contraction. In our r²SCAN tests against measured cells, insulators' volumes were typically 2% too large with Pr or Nd and 1 to 2% too small with Dy to Tm, against 0.5% too large with Y, La or Lu.", "Its values with spin–orbit coupling are our DFT code's without it, plus the changes that VASP finds in r²SCAN, since our DFT code can't add it with our PAW files that hold 4f electrons in the core."], "caution": "Some of these results are doubtful; see the notes after them.", "values": {"formation_energy_eV_per_atom": -0.833, "energy_above_hull_meV_per_atom": 0, "band_gap_eV": 0.0, "states_at_fermi_level_per_eV_per_atom": 0.03, "unenhanced_sommerfeld_coefficient_mJ_per_K2_per_mol_of_atoms": 0.06, "density_g_per_cm3": 7.01, "volume_Å3_per_atom": 23.25, "magnetic_order_without_4f_moments": "none", "formation_energy_with_spin_orbit_eV_per_atom": -0.81, "band_gap_with_spin_orbit_eV": 0.0, "states_at_fermi_level_with_spin_orbit_per_eV_per_atom": 0.08, "dimensions_of_bonding": 3, "is_polar": false, "nearest_neighbours_Å": {"Li–Bi": 2.8, "Li–Li": 2.9, "Sm–Bi": 3.27}, "neighbours": {"Li1": "6 Li at 2.90 Å, 6 Bi at 3.26 Å and 2 Sm at 3.70 Å", "Li2": "4 Bi (3 at 2.80 and 1 at 2.93 Å), 3 Li at 2.90 Å and 3 Sm at 3.75 Å [3 more Li at 3.46 Å]", "Sm": "6 Bi at 3.27 Å and 8 Li (2 at 3.70 and 6 at 3.75 Å)", "Bi": "7 Li (3 at 2.80, 1 at 2.93 and 3 at 3.26 Å) and 3 Sm at 3.27 Å"}, "lowest_mixture_of_other_formulas": [{"formula": "Li3Bi", "space_group": "P6_3/mmc", "share_of_atoms": 0.667, "formation_energy_eV_per_atom": -0.631, "structure_is_from": "the Materials Project"}, {"formula": "SmBi", "space_group": "Fm-3m", "share_of_atoms": 0.333, "formation_energy_eV_per_atom": -1.186, "structure_is_from": "the Materials Project"}], "energy_above_that_mixture_meV_per_atom": -17}, "measured": ["Measured at 200 K: a = 4.640 Å and c = 7.362 Å (Prakash et al., Acta Crystallographica C, 2015; COD 2020124). The relaxed volume is 1.6% larger. In the measured cell, the relaxed fractional coordinates put every atom within 0.03 Å of its measured place.", "Measured: volume 22.88 Å³/atom (200 K, diffraction)."], "structure": {"cell": {"a": 4.663, "c": 7.409}, "sites": [["Li", "1a", 0, 0, 0], ["Li", "2d", "1/3", "2/3", 0.1469], ["Sm", "1b", 0, 0, 0.5], ["Bi", "2d", "1/3", "2/3", 0.7508]], "relaxed_in": "r²SCAN", "before_relaxation": {"source": "a measured one from the Crystallography Open Database", "space_group": "P-3m1", "cell": {"a": 4.64, "c": 7.362}, "sites": [["Li", "1a", 0, 0, 0], ["Li", "2d", "1/3", "2/3", 0.148], ["Sm", "1b", 0, 0, 0.5], ["Bi", "2d", "1/3", "2/3", 0.7479]]}}, "notes_on_the_results": {"notes": ["The states at the Fermi level are averaged over about 0.1 eV. Its bands overlap so little that this average may be what gives it most of them, so they and the Sommerfeld coefficient are only rough.", "The relaxed crystal is itself among the listed phases, one from the Materials Project, and the Materials Project or the COD lists a sample in its space group.", "No moments survive from a start with parallel spins.", "It has no gap, as the valence and conduction bands overlap, by at least 0.09 eV.", "In VASP's r²SCAN it has no gap with spin–orbit coupling, as the valence and conduction bands overlap by at least 0.57 eV. Without it there is none, as they overlap by at least 0.09 eV. The two overlaps come from different k-points, so a change in them needn't all be the coupling's.", "Its bands, in r²SCAN, touch or overlap only slightly, and that functional can close a real gap."]}, "run_times": {"relaxation_and_ground_state": ["Our DFT code, r²SCAN single point, 4 runs (6 atoms): from 6 s (75 k-points, spin-polarised) to 9 s (756 k-points) on 4 vCPUs (AMD EPYC), summing to 28 s.", "Our DFT code, r²SCAN relaxation (6 atoms, 320 k-points, 6 steps): 11 s on 4 vCPUs (AMD EPYC).", "Our DFT code, r²SCAN single point with band energies, 2 runs (6 atoms, 450 k-points): 8 s (bands at 11 k-points) and 12 s (bands at 190 k-points) on 4 vCPUs (AMD EPYC).", "Our DFT code, r²SCAN single point with band energies (6 atoms, 450 k-points, bands at 666 k-points): 10 s on 16 vCPUs (AMD EPYC)."]}}